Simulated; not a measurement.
{"formula": "TbS", "space_group": "Fm-3m", "property": "optical response and colour of a metal", "method": {"name": "r²SCAN", "program": "our DFT code", "known_error": "In our tests on 21 metals, its reflectance near 633 nm missed the measured one by 4 percentage points in the median, but by 19 to 28 in copper, TiN and AuAl₂, and in an earlier test by 38 in VN."}, "notes": ["The spectrum is that of independent particles, without local fields or spin–orbit coupling. The free electrons' damping isn't calculated, but taken as 0.1 eV. The transitions between bands are smeared by 0.1 eV, and their lifetimes, which would smooth peaks and dips, are left out.", "A reflectance is a flat surface's at normal incidence, and the colour is that of its mirror reflection in daylight. They and ε are means over polarisations. The film is free-standing and has that mean ε, and the sunlight is AM1.5G. The sphere is far smaller than the wavelength, and a value for a range is a mean over photon energy.", "The 4f electrons of Tb are held in the core, so every transition from or to them is missing.", "The lowest plasmon is taken as the first energy at which ε₁ rises through zero with an ε₂ under 2, or under 5 if that zero is sharp. The strongest peak of energy loss can lie far higher.", "The remaining notes are on the crystal's structure and ground state.", "Tb is calculated as trivalent, with its 4f electrons held in the core, so their moment and levels are left out. Its PAW file is pslibrary's, regenerated with an added f projector that was set by agreement with VASP."], "structure": {"cell": {"a": 5.538}, "sites": [["Tb", "4a", 0, 0, 0], ["S", "4b", 0.5, 0.5, 0.5]], "relaxed_in": "r²SCAN", "starting_structure": "a measured one from the Crystallography Open Database"}, "values": {"unscreened_plasma_energy_of_free_electrons_eV": 7.06, "lowest_plasmon_eV": 3.03, "interband_onset_eV": null, "width_of_clear_window_above_plasmon_eV": 0.0, "reflectance_percent": {"450 nm": 49, "550 nm": 81, "633 nm": 88, "650 nm": 89}, "permittivity_at_633_nm": {"ε1": -8.2, "ε2": 1.6}, "interband_ε2": {"0.5 eV": 4.4, "0.75 eV": 1.9, "1 eV": 1.2, "1.25 eV": 1.2, "1.5 eV": 1.1, "2 eV": 0.97, "3 eV": 1.0, "5 eV": 3.0}, "plasmonic_quality_−ε1/ε2_at_633_nm": 5.0, "colour_CIELAB": {"L*": 92, "a*": -5, "b*": 27, "C*": 27}, "sunlight_absorbed_by_an_opaque_piece_percent": 19, "daylight_through_a_10_nm_film_percent": 78, "absorption_of_a_small_sphere_in_water_um2_per_um3": {"400 to 700 nm": 69, "700 to 1350 nm": 1.7}, "mean_interband_ε2_from_800_to_2500_nm": 1.7}, "ground_state": {"method": "r²SCAN", "program": "our DFT code", "energy_above_hull_meV_per_atom": 0, "magnetic_order_without_4f_moments": "none"}, "notes_on_the_results": {"notes": ["With the transitions between bands, the lowest plasmon lies at 3.03 eV, where the mean ε₁ rises through zero and ε₂, with the free electrons' part, is 1.2.", "The mean ε₂ of the transitions between bands is already over 1 at 0.3 eV, the lowest energy that is looked at, so no onset is given. But it falls under 1 higher up. Counting only energies below 5 eV, it stays there longest from 1.93 eV, and that stretch ends at 2.97 eV. It is over 1 at the plasmon, so no clear window, in which it would stay under 1, opens there.", "Between 0.5 and 5 eV, a small sphere of it in water absorbs with its most prominent peak at 2.42 eV, where its cross-section for each volume is 202 μm² per μm³ and ε is −3.4 + 1.3i. The sphere's plasmon needs ε₁ near −3.5 and a small ε₂."]}, "run_times": {"this_property": ["Our DFT code, r²SCAN single point with independent-particle optics (2 atoms, 11×11×11 k-mesh, 18 empty bands): 9 s on 4 vCPUs (AMD EPYC)."]}}